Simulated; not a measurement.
{"formula": "Li2Cr2O7·2H2O", "space_group": "C2/c", "property": "band gap under pressure", "method": {"name": "r²SCAN, from cells of slightly less and more volume with the shape and atoms relaxed, at 0 K", "program": "dft", "known_error": "In our tests of r²SCAN on nine mostly stiff crystals without moments, the gap's dE/d ln V was on average 1.0 eV from the measured one and its dE/dP 7 meV per GPa, though a soft crystal's error per GPa can be many times that."}, "notes": ["The remaining notes are on the crystal's structure and ground state.", "In a chromate or an alkali metal's vanadate, the gap in r²SCAN can be too wide, as four were by 15 to 23% in our tests."], "caution": "Some of these results are doubtful; see the notes after them.", "structure": {"cell": {"a": 7.443, "b": 7.714, "c": 12.672, "beta": 95.91}, "sites": [["Li", "4c", 0.25, 0.25, 0], ["Li", "4e", 0, 0.7333, 0.25], ["Cr", "8f", 0.1283, 0.366, 0.3602], ["O", "4e", 0, 0.4645, 0.25], ["O", "8f", 0.0053, 0.298, 0.0584], ["O", "8f", 0.1027, 0.1164, 0.8697], ["O", "8f", 0.2456, 0.208, 0.3192], ["O", "8f", 0.2388, 0.0125, 0.0861], ["H", "8f", 0.0025, 0.0671, 0.6013], ["H", "8f", 0.1706, 0.0143, 0.8513]], "relaxed_in": "r²SCAN", "starting_structure": "a calculated one from the Materials Project"}, "values": {"gap_slope_with_pressure_meV_per_GPa": -20.6, "gap_slope_with_log_volume_eV": 0.62, "least_direct_gap_slope_with_log_volume_eV": 0.57, "hydrostatic_bulk_modulus_GPa": 30.0}, "ground_state": {"method": "r²SCAN", "program": "dft", "energy_above_hull_meV_per_atom": 0, "band_gap_eV": 2.9, "magnetic_order": "none"}, "notes_on_the_results": {"notes": ["With 2% less and more volume (steps of 0.02 in ln V), and the shape and atoms relaxed, the pressure changes by +0.63 and −0.57 GPa, which is a bulk modulus of 30.0 GPa. Each 1% of volume changes a by 0.31%, b by 0.21% and c by 0.47%, and the angles too.", "The r²SCAN gap changes by −13 meV when squeezed and by +11 meV when stretched, so dE/d ln V is 0.62 eV and dE/dP is −20.6 meV per GPa.", "The least direct gap changes by −12 meV when squeezed and by +10 meV when stretched, so its dE/d ln V is 0.57 eV and its dE/dP is −18.9 meV per GPa.", "A slope of under 1 eV in the volume is within the method's error, so even its sign is unsure.", "The remaining notes are on the crystal's structure and ground state.", "Learned potentials relaxed some other structures of this formula and put them higher, and DFT didn't calculate them, so one may still be lower."]}, "run_times": {"this_property": ["r²SCAN relaxation in a fixed cell, 7 runs (34 atoms, 120 k-points): from 17 s (2 steps) to 37 s (6 steps) on 16 vCPUs (AMD EPYC), summing to 3.4 min.", "r²SCAN single point with band energies, 3 runs (34 atoms, 30 k-points, bands at 41 k-points): 9 to 12 s each on 16 vCPUs (AMD EPYC), summing to 31 s.", "Together these used 63 vCPU-minutes."]}}